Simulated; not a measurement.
{"formula": "K3SbS4", "space_group": "Cmc2_1", "property": "the optical frequencies, with the atoms that move in each", "method": {"name": "lattice dynamics at Γ, starting from the crystal as relaxed in vdW-DF3-opt2", "program": "VASP 6.6.1", "run_in": "vdW-DF3-opt2", "as_run": ["VASP calculated the vibrations at Γ from displacements in vdW-DF3-opt2, for the relaxed crystal."], "in_general": "The harmonic frequencies at the zone centre of the primitive cell are calculated in the ground state's own method and magnetic order, for a metal or an insulator. They leave out the longitudinal shift, anharmonicity and the rest of the zone, so they can't show that a crystal is stable. Against 15 or more crystals' measurements, r²SCAN's and HSE06's highest frequency was typically 2 or 3% off, more if soft. Our DFT code gives the force constants, or VASP the forces on displaced atoms, from which our own scripts take them. The scripts impose the crystal's symmetry and the acoustic sum rule, and find the modes."}, "notes": ["VASP calculated the vibrations at Γ from displacements in vdW-DF3-opt2, for the relaxed crystal."], "structure": {"cell": {"a": 10.562, "b": 11.186, "c": 7.626}, "sites": [["K", "4a", 0, 0.205, 0], ["K", "8b", 0.2249, 0.4716, 0.0093], ["Sb", "4a", 0, 0.2546, 0.5007], ["S", "4a", 0, 0.0675, 0.3518], ["S", "4a", 0, 0.4132, 0.2929], ["S", "8b", 0.183, 0.2695, 0.6797]], "relaxed_in": "vdW-DF3-opt2", "starting_structure": "a measured one from the Crystallography Open Database"}, "values": {"lowest_optical_vibration_at_Γ_in_cm⁻¹": 25, "highest_vibration_at_Γ_without_the_longitudinal_shift_in_cm⁻¹": 357}, "notes_on_the_results": {"notes": ["Optical vibrations at Γ in cm⁻¹, each with the element that has the largest share of its kinetic energy: 25 (75% K), 49 (56% K), 49 (80% K), 58 (46% Sb), 61 (42% K), 61 (46% Sb), 68 (81% K), 84 (57% K), 84 (57% K), 84 (69% K), 84 (76% K), 93 (58% K), 106 (82% K), 114 (87% K), 116 (82% K), 131 (50% K), 132 (47% K), 135 (82% S), 135 (62% K), 142 (61% S), 146 (59% S), 149 (86% K), 150 (58% S), 151 (79% K), 153 (80% K), 154 (61% S), 157 (52% S), 174 (96% S), 175 (99% S), 175 (94% S), 177 (93% S), 192 (68% S), 193 (84% S), 193 (69% S), 193 (70% S), 196 (75% S), 197 (77% S), 330 (98% S), 331 (99% S), 342 (77% S), 345 (76% S), 348 (76% S), 351 (73% S), 354 (73% S), 357 (72% S). In a polar crystal these are the transverse frequencies.", "Each element's frequency in cm⁻¹, if one of its atoms moved in every primitive cell, all in step, with the other atoms held, as a root mean square over sites and directions: K 118, Sb 195 and S 221. The root mean square of all the frequencies at Γ, with the three acoustic ones as zero, is 185 cm⁻¹."]}, "run_times": {"this_calculation": ["VASP, vdW-DF3-opt2 forces in one displaced cell for Γ phonons, 28 runs (16 atoms, 32 k-points): 4.1 to 9.9 min each on 16 vCPUs, summing to 3.0 h."]}}